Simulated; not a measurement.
{"subject": "Diffusion of one O adatom on Pt(111)", "series": ["Adatoms on Pt(111), in which the adatom changes", "O adatoms on metals' close-packed faces, in which the substrate's metal changes"], "substrate": "The cell has Pt₆₄ and one adatom, in 11.10 × 11.10 Å at 60°, and is 22.3 Å high. It was cut from the fcc crystal (a = 3.926 Å in r²SCAN+rVV10), with close-packed rows along x, and its lowest 32 atoms are held. The clean slab was relaxed in each semilocal method, also from one random shake, which found nothing lower by over 0.02 eV. No other reconstruction was tried, whatever the real face does.", "method": {"r²SCAN+rVV10": "Plane-wave PAW in the DFT code, with a cutoff of 570 eV (the middle of a smooth one), 3 × 3 k-points centred on Γ, Gaussian smearing of 0.15 eV extrapolated to zero, and a dipole correction. Sites and saddles were run without spin, unless a test of each found a lower magnetic state. Each site and saddle is converged to 0.03 eV/Å on DFT's own forces, and each saddle's DFT curvature along its path is negative or nearly zero, unless a doubt says otherwise. Forces had an SCF tolerance of 1e-6 eV an atom, which is looser than the default. Each energy had the default, and the program's search for lower electronic states.", "PBEsol": "Converged in the same way at its own lattice constant (-0.2%), with a cutoff of 510 eV. Its points began at r²SCAN+rVV10's, and it had no search of its own for other sites or paths.", "RPBE": "Converged in the same way at its own lattice constant (+1.7%), with a cutoff of 510 eV. Its points began at r²SCAN+rVV10's, and it had no search of its own for other sites or paths.", "search": "The learned potential PET-MAD-S v1.6.0, corrected to this case's 12 r²SCAN+rVV10 points, proposed the structures. From 6 unlike places it found 2 sites and traced 2 paths between sites. Exchange with the surface's atoms isn't covered. Every energy here is DFT's, but which sites a saddle joins, and the stability of each point in other directions, rest on that corrected potential.", "left_out": "The energies have no zero-point or thermal part, and no spin–orbit coupling. The cell is neutral, and the surface has no defects but those named."}, "known_errors": ["Against 87 measured barriers on flat faces, mostly of metals, r²SCAN+rVV10's median error is 26% (0.08 eV), more often too high than too low, which misses our mark of 20%. Between cases that share an adatom or a substrate and differ by over 0.1 eV, it has the right order in 169 of 186 pairs, with a mean error of 47% of the mean difference. The measurements have errors too, and those of different laboratories sometimes differ severalfold. On the 67 that all three have, the median errors are 25% in r²SCAN+rVV10, 26% in PBEsol and 19% in RPBE.", "Against 26 measured adsorption energies of metal atoms, nearly all on metals, r²SCAN+rVV10's median error is 26% (0.53 eV; always guessing the measured median gives 15%), and it binds too strongly in 21. That misses our mark of 10%.", "A harder search from other starts, begun on another potential, was made for 24 random cases of this sort. It changed none of 31 barriers by over 0.03 eV, and 2 more had a value in only one of the searches. Rearranged structures are only met by chance, and it met one over 0.1 eV below the usual search's lowest in 1 of those cases. In one its lowest site was 1.6 eV (20%) higher.", "In 15 random cases on flat metals, two more layers with a finer k-mesh and more vacuum changed barriers by a mean of 0.01 eV (2% of their mean size) and at most 0.03 eV, and adsorption energies by a mean of 0.04 eV (1% or less of their mean size) and at most 0.14 eV. In 1 case the larger cell gave no barrier. In one more the two cells' lowest sites were unlike structures, 2.8 eV apart.", "In 11 random cases on flat metals, a wider cell changed barriers by a mean of 0.01 eV (3% of their mean size) and at most 0.07 eV, and adsorption energies by a mean of 0.04 eV (1% of their mean size) and at most 0.11 eV. In one more the two cells' lowest sites were unlike structures, 1.1 eV apart."], "meanings": "An adsorption energy is from the clean slab and the free atom, and is negative where the atom binds. A barrier for hopping is the highest saddle on the lowest route that was found from the adatom's lowest site to a copy of it, less that site's energy. A structure counts as rearranged, and not as a site, if an atom of the slab has left its place, or if the adatom lies over 2 Å below where it would touch the slab from above (by covalent radii).", "doubts": ["Some of these results are doubtful; see the notes after them."], "energies_eV": {"barrier for hopping, in the easiest direction": {"r²SCAN+rVV10": 0.735, "PBEsol": 0.674, "RPBE": 0.575}, "adsorption energy": {"r²SCAN+rVV10": -4.205, "PBEsol": -4.71, "RPBE": -3.792}}, "agreement_between_methods": ["The barrier for hopping spans 0.160 eV among these 3 methods, or 24% of their mean size.", "The adsorption energy spans 0.918 eV among these 3 methods, or 22% of their mean size.", "They agree on the sign of each energy that more than one of them gives."], "rates_per_second": {"about": "At 25, 100, 250 and 400 °C, for crossing one copy of that saddle from the site that its barrier counts from, by transition-state theory with no tunnelling or recrossing. Every method takes r²SCAN+rVV10's prefactors, which treat the adatom alone, on a held slab, as a quantum harmonic oscillator. The prefactors haven't been checked against measurements, and an error of 0.1 eV in a barrier changes a rate 49-fold at 25 °C and 5.6-fold at 400 °C.", "hopping, in the easiest direction": {"prefactor": "1.0e13, 9.9e12, 9.7e12, 9.6e12 (from vibrations of 11.8, 11.8 and 13.2 THz at the site, and 12.8 and 15.1 THz across the saddle)", "r²SCAN+rVV10": "3.8e0, 1.2e3, 8.0e5, 3.0e7", "PBEsol": "4.1e1, 7.8e3, 3.1e6, 8.6e7", "RPBE": "1.9e3, 1.7e5, 2.8e7, 4.7e8", "fastest_over_slowest": "5.1e2, 1.4e2, 35, 16"}}, "routes_in_r²SCAN+rVV10": {"barrier for hopping, in the easiest direction": "Routes of this height span the whole plane. On the corrected potential one of them has 2 moves, of 1.6 and 1.6 Å, and advances by (-1.4, -2.4) Å."}, "sites_and_saddles_in_r²SCAN+rVV10": {"lowest site": {"place": "an fcc hollow (above no atom of the second layer)", "nearest_neighbours_A": "3 Pt at 2.03", "height_over_the_clean_slab's_outermost_atom_A": 1.13, "most_displaced_atom_of_the_slab": "Pt, by 0.13 Å", "adatom's_Bader_charge_e": -0.75, "adatom's_Hirshfeld_moment_muB": 0.0, "change_in_the_work_function_eV": 0.03, "atoms_around_the_adatom_A": "O 0.00 0.00 0.00; Pt 0.00 1.72 -1.08; Pt -1.49 -0.86 -1.08; Pt 1.49 -0.86 -1.08; Pt 0.00 -3.25 -1.15; Pt 2.81 1.62 -1.15; Pt -2.81 1.62 -1.15; Pt -1.38 0.80 -3.40; Pt 0.00 -1.60 -3.40; Pt 1.39 0.80 -3.40"}, "saddle of the hop": {"energy_over_the_lowest_site_eV": 0.735, "place": "0.3 Å from a bridge", "nearest_neighbours_A": "2 Pt at 1.96", "height_over_the_clean_slab's_outermost_atom_A": 1.38, "most_displaced_atom_of_the_slab": "Pt, by 0.13 Å", "adatom's_Bader_charge_e": -0.7, "adatom's_Hirshfeld_moment_muB": 0.0, "change_in_the_work_function_eV": 0.08, "adatom's_rough_share_of_the_motion_along_the_path": 0.85, "atoms_around_the_adatom_A": "O 0.00 0.00 0.00; Pt -1.45 0.24 -1.29; Pt 1.45 0.24 -1.29; Pt 0.00 -2.20 -1.39; Pt 0.00 2.74 -1.42; Pt 0.00 -0.50 -3.65; Pt 2.81 -2.17 -1.39; Pt -2.81 -2.17 -1.39; Pt 2.79 2.69 -1.39; Pt -2.79 2.69 -1.39"}, "other site 1": {"energy_over_the_lowest_site_eV": 0.526, "place": "an hcp hollow (above an atom of the second layer)", "nearest_neighbours_A": "3 Pt at 2.02", "height_over_the_clean_slab's_outermost_atom_A": 1.24, "most_displaced_atom_of_the_slab": "Pt, by 0.13 Å", "adatom's_Bader_charge_e": -0.72, "adatom's_Hirshfeld_moment_muB": 0.0, "change_in_the_work_function_eV": 0.01, "atoms_around_the_adatom_A": "O 0.00 0.00 0.00; Pt 0.00 -1.68 -1.13; Pt -1.45 0.84 -1.13; Pt 1.45 0.84 -1.13; Pt 2.81 -1.62 -1.25; Pt -2.81 -1.62 -1.25; Pt 0.00 3.25 -1.25; Pt 0.00 0.00 -3.49"}}, "clean_surface": {"work_function_eV": {"r²SCAN+rVV10": 5.83, "PBEsol": 5.81, "RPBE": 5.55}, "top_layer's_d_band_centre_from_the_Fermi_level_eV": {"r²SCAN+rVV10": {"Pt": -2.36}}}, "free_atom": {"moment_muB": {"r²SCAN+rVV10": 2.0, "PBEsol": 2.0, "RPBE": 2.0}}, "notes_on_the_results": {"doubts": ["For the lowest site, saddle of the hop, other site 1 and clean slab, the program warned in r²SCAN+rVV10 that it couldn't rule out a lower magnetic state."]}, "run_times": ["r²SCAN+rVV10 relaxation of a bulk metal in the DFT code (1 atoms): 10 s on 8 vCPUs (AMD EPYC).", "r²SCAN+rVV10 relaxation of a clean slab (64 atoms): 1,161 s on 16 vCPUs (AMD EPYC).", "search for sites and paths on the learned potential PET-MAD-S v1.6.0 (65 atoms): 77 s on 8 vCPUs (Intel Xeon).", "r²SCAN+rVV10 single points that steer the search in the DFT code, 2 runs (65 atoms): 64 to 178 s each on 16 vCPUs (AMD EPYC).", "search for sites and paths on the learned potential PET-MAD-S v1.6.0, corrected to the DFT points so far, 6 runs (65 atoms): 59 to 164 s each on 8 vCPUs (AMD EPYC, Intel Xeon).", "r²SCAN+rVV10 points that settle a minimum, and its search for lower states, in the DFT code, 2 runs (65 atoms): 1,129 to 1,164 s each on 16 vCPUs (AMD EPYC).", "r²SCAN+rVV10 points that settle a saddle, and its search for lower states, in the DFT code (65 atoms): 1,570 s on 16 vCPUs (AMD EPYC).", "r²SCAN+rVV10 single point of a clean slab, with the search for lower states, in the DFT code (64 atoms): 1,027 s on 16 vCPUs (AMD EPYC).", "r²SCAN+rVV10 states of a free atom in the DFT code (1 atoms): 51 s on 8 vCPUs (AMD EPYC).", "r²SCAN+rVV10 single points for the adatom's vibrations in the DFT code, 2 runs (65 atoms): 273 to 395 s each on 16 vCPUs (AMD EPYC).", "PBEsol relaxation of a bulk metal in the DFT code (1 atoms): 7 s on 8 vCPUs (AMD EPYC).", "PBEsol relaxation of a clean slab, 2 runs (64 atoms): 21 to 217 s each on 16 vCPUs (AMD EPYC).", "PBEsol single point of a clean slab, with the search for lower states, in the DFT code (64 atoms): 253 s on 16 vCPUs (AMD EPYC).", "PBEsol states of a free atom in the DFT code (1 atoms): 16 s on 8 vCPUs (AMD EPYC).", "PBEsol points that settle a minimum, and its search for lower states, in the DFT code (65 atoms): 238 s on 16 vCPUs (AMD EPYC).", "PBEsol points that settle a saddle, and its search for lower states, in the DFT code (65 atoms): 313 s on 16 vCPUs (AMD EPYC).", "RPBE relaxation of a bulk metal in the DFT code (1 atoms): 8 s on 8 vCPUs (AMD EPYC).", "RPBE relaxation of a clean slab, 2 runs (64 atoms): 15 to 217 s each on 16 vCPUs (AMD EPYC).", "RPBE single point of a clean slab, with the search for lower states, in the DFT code (64 atoms): 283 s on 16 vCPUs (AMD EPYC).", "RPBE states of a free atom in the DFT code (1 atoms): 16 s on 8 vCPUs (AMD EPYC).", "RPBE points that settle a minimum, and its search for lower states, in the DFT code (65 atoms): 312 s on 16 vCPUs (AMD EPYC).", "RPBE points that settle a saddle, and its search for lower states, in the DFT code (65 atoms): 318 s on 16 vCPUs (AMD EPYC)."]}